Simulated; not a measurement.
{"formula": "LaMg3", "space_group": "P6_3/mmc", "property": "relaxed structure and formation energy", "method": {"name": "r²SCAN", "program": "dft", "known_error": "On alloys and other crystals with few anions or none in our tests, it missed measured formation enthalpies by 0.05 eV per atom and volumes by 1.5% on average. Its competing phases and elements may have used any of our builds. Put on one zero, their energies agreed within 0.13 meV per atom in nine of ten, but about one magnetic run in fifty ended in another state."}, "notes": ["A learned potential took the relaxation's first steps, and DFT finished it. No distortion of lower symmetry was looked for, except any that an order of spins or orbitals brings, so the crystal may be unstable against one.", "The hull is built from a list of measured and predicted phases of these elements, in the same method. Most of those were relaxed by a learned potential and then loosely by DFT, which in a few left the potential's cell as it was.", "The states at the Fermi level are averaged over about 0.1 eV.", "The formation energy is relative to double hcp La and hcp Mg.", "The relaxed crystal is itself among the listed phases, one from the Materials Project."], "values": {"formation_energy_eV_per_atom": -0.094, "energy_above_hull_meV_per_atom": 58, "cohesive_energy_eV_per_atom": 2.36, "band_gap_eV": 0.0, "states_at_fermi_level_per_eV_per_atom": 0.9, "unenhanced_sommerfeld_coefficient_mJ_per_K2_per_mol_of_atoms": 2.11, "density_g_per_cm3": 3.19, "volume_Å3_per_atom": 27.6, "magnetic_order": "none", "dimensions_of_bonding": 3, "is_polar": false, "nearest_neighbours_Å": {"Mg–Mg": 3.25, "La–Mg": 3.37}, "neighbours": {"La": "12 Mg (6 at 3.37 and 6 at 3.48 Å) [anticuboctahedron]", "Mg": "8 Mg (4 at 3.25, 2 at 3.31 and 2 at 3.65 Å) and 4 La (2 at 3.37 and 2 at 3.48 Å) [anticuboctahedron]"}, "lowest_mixture_of_other_formulas": [{"formula": "LaMg2", "space_group": "Fd-3m", "share_of_atoms": 0.635, "formation_energy_eV_per_atom": -0.15, "structure_is_from": "the Materials Project"}, {"formula": "La2Mg17", "space_group": "P6_3/mmc", "share_of_atoms": 0.365, "formation_energy_eV_per_atom": -0.093, "structure_is_from": "the Materials Project"}], "energy_above_that_mixture_meV_per_atom": 35}, "measured": ["Measured on LaMg3 (Fm-3m): Sommerfeld coefficient 0.925 mJ/(K²·mol of atoms) (specific heat).", "Measured on LaMg3 (Fm-3m): band gap 0 eV (a metal, no gap).", "Measured on Mg3La (Fm-3m): formation enthalpy -53.6 kJ/mol.", "Measured on LaMg3 (Fm-3m): volume 26.29 Å³/atom (diffraction).", "Measured on LaMg3 (Fm-3m): volume 26.16 Å³/atom (diffraction)."], "structure": {"cell": {"a": 6.964, "c": 5.257}, "sites": [["La", "2c", "1/3", "2/3", 0.25], ["Mg", "6h", 0.8415, 0.683, 0.25]], "relaxed_in": "r²SCAN", "before_relaxation": {"source": "a calculated one from the Materials Project", "space_group": "P6_3/mmc", "cell": {"a": 6.967, "c": 5.22}, "sites": [["La", "2c", "1/3", "2/3", 0.25], ["Mg", "6h", 0.8418, 0.6836, 0.25]]}}, "notes_on_the_results": {"notes": ["The crystal lies 58 meV per atom above another structure of this formula, a measured one (COD 1539226) in space group Fm-3m. That structure has a formation energy of −0.152 eV per atom and 26.1 Å³ per atom, and is listed with 4 atoms in its primitive cell. On its own mesh of k-points, that structure's gap is zero in r²SCAN.", "No lower state came from starting with parallel or opposed spins."]}, "run_times": {"relaxation_and_ground_state": ["The learned potential PET-MAD, first guess at the structure, which DFT may not use (8 atoms): 12 s on 4 vCPUs (Intel Xeon).", "r²SCAN single point, 9 runs (8 atoms): from 6 s (175 k-points, light settings) to 18 s (175 k-points, spin-polarised, light settings) on 4 vCPUs, summing to 95 s.", "r²SCAN single point, 3 runs (16 atoms, spin-polarised, light settings): from 5 s (100 k-points) to 17 s (144 k-points) on 16 vCPUs (AMD EPYC), summing to 38 s.", "r²SCAN relaxation (8 atoms, 252 k-points, 5 steps): 22 s on 4 vCPUs (Intel Xeon).", "r²SCAN single point with band energies (8 atoms, 288 k-points, bands at 116 k-points): 7 s on 16 vCPUs (AMD EPYC).", "Together these used 21 vCPU-minutes."]}}